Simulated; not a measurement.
{"formula": "Li2SrGeS4", "space_group": "I-42m", "property": "point defect", "of": {"defect": "Ge vacancy"}, "method": {"name": "HSE06 supercell at one k-point, with the atoms held where r²SCAN left them after a search in PBEsol, and corrected for its size", "program": "VASP 6.6.1, with our DFT code for the band gap and the permittivities, and pydefect 0.10.1 for the correction"}, "notes": ["Charges from +4 to −4 were calculated, in a supercell of 48 atoms whose images lie 10.2 Å apart. There, at one mean-value k-point, away from Γ, VASP relaxed 56 defect structures with PBEsol, and then, with r²SCAN, the best at each charge that the defect held. A relaxation stops, often at its first step in the second functional, once it is predicted to gain under 4 meV more in the first or 8 meV in the second, and that gain is counted. One that runs out of steps may have up to 50 meV left. The size correction (after Kumagai and Oba) uses a static permittivity of 8.7 to 9.9 by axis.", "The remaining notes are on the crystal's structure and ground state.", "The gap in r²SCAN is typically 20 to 30% too narrow, by our tests."], "caution": "Some of these results are doubtful; see the notes after them.", "values": {"host_band_gap_eV": 3.25, "stable_charges": [2, 0, -2, -4], "further_charges_may_be_stable": true, "transition_levels": [{"charges": "+2/0", "above_valence_band_eV": 1.59, "below_conduction_band_eV": 1.65}, {"charges": "0/-2", "above_valence_band_eV": 1.63, "below_conduction_band_eV": 1.61}, {"charges": "-2/-4", "above_valence_band_eV": 2.97, "below_conduction_band_eV": 0.27}]}, "structure": {"cell": {"a": 6.56, "c": 7.822}, "sites": [["Li", "4d", 0, 0.5, 0.25], ["Sr", "2a", 0, 0, 0], ["Ge", "2b", 0, 0, 0.5], ["S", "8i", 0.1959, 0.1959, 0.3379]], "relaxed_in": "r²SCAN", "starting_structure": "a measured one from the Crystallography Open Database"}, "ground_state": {"method": "r²SCAN", "program": "our DFT code", "energy_above_hull_meV_per_atom": 0, "magnetic_order": "none"}, "notes_on_the_results": {"notes": ["VASP then ran HSE06 on seven of the defect's structures and on the perfect cell, with the atoms held. Those are the states that were stable in r²SCAN or might become so, and the hybrid hasn't tested any other charge. The valence-band top is the perfect cell's highest level, moved by r²SCAN's step from its k-point to the true top, and the gap of 3.2 eV is HSE06's by our DFT code.", "A hybrid can put a charge's structures and spins in another order than r²SCAN does, and tends to favour bonds between anions. So any other one that r²SCAN had relaxed was to be repeated too, if by r²SCAN's differences of energy it would come within 0.2 eV of being stable in HSE06, within 0.5 eV at a charge that HSE06 hadn't yet run, or within 0.8 eV where it has more such bonds than r²SCAN's choice. That added two runs, at a charge of 0. For the charge of 0, another structure lies 0.02 eV below the first one that HSE06 ran, and takes its place. r²SCAN had put it about as low as its own choice.", "As the Fermi level rises through the gap, the defect's charge goes from +2 to 0, then −2, then −4. (+2/0) lies 1.59 eV above the valence-band top and 1.65 eV below the conduction-band bottom. It takes more than one electron at once (negative U), and there the charge +1 lies 0.18 eV higher. (0/−2) lies 1.63 eV above the valence-band top and 1.61 eV below the conduction-band bottom. It takes more than one electron at once (negative U), and there the charge −1 lies 0.57 eV higher. (−2/−4) lies 2.97 eV above the valence-band top and 0.27 eV below the conduction-band bottom. It takes more than one electron at once (negative U), and there the charge −3 lies 0.28 eV higher.", "Counting from the valence-band top, the study from r²SCAN's energies, in the same gap, has (+2/0) at 1.55 eV; (0/−2) at 1.56 eV; (−2/−4) at 2.89 eV.", "At a charge of −4, one Li atom nearby moves 3.9 Å, into the empty site, and then has 4 S at 2.37 Å. At a charge of −2, one Li atom nearby moves 3.9 Å, into the empty site, and then has 4 S at 2.25 to 2.41 Å, and two S have formed a bond of 2.12 Å. At a charge of 0, one Li atom nearby moves 2.5 Å towards the site, and then has 4 S at 2.25 to 2.59 Å, and 3 atoms have between them formed 2 S–S bonds of 2.08 Å. At a charge of +2, one S atom nearby moves 2.2 Å, into the empty site, and then has 3 S at 2.07 Å.", "At a charge of −2 or above, the vacancy's holes can bond the anions around it in many ways. So further starting structures brought those anions together, or moved one towards the empty site. The most promising new structures, if any, were also relaxed in r²SCAN, and count where it finds them clearly lower. A still lower one isn't ruled out. That near the conduction-band bottom, and at so high a charge, (−2/−4) may not lie in the gap at all, given the error of the correction for the cell's size.", "At a charge of −4 and −2 it has in effect become Li on Ge's site beside a vacancy of Li. At a charge of +2 it has in effect become S on Ge's site beside a vacancy of S. No barrier to that change was calculated, so a plain vacancy may persist, with other levels. Only the nearest neighbours are listed, so longer bonds may be left out.", "The study in r²SCAN has these doubts, which the hybrid hasn't tested. With the Fermi level at the conduction-band bottom, Li on Ge's site and a distant vacancy of Li together cost 1.2 eV less, so there this vacancy may turn into such a pair.", "HSE06 often makes so wide a gap too narrow, by a few tenths of an eV or, in the widest, by over 2 eV, so levels may lie further from one edge or both than is given, and one just inside the true gap may be missed."], "on_the_method": {"known_error": "This sort of defect wasn't checked systematically, but donors' levels deeper than 0.1 eV were 0.3 eV from measured ones on average, and anion vacancies' 0.5 eV."}}, "run_times": {"this_property": ["Our DFT code, r²SCAN single point (8 atoms, 75 k-points): 6 s on 4 vCPUs (Intel Xeon).", "Our DFT code, HSE06 single point with band energies (8 atoms, 75 k-points, bands at 3 k-points): 24 s on 16 vCPUs (AMD EPYC).", "Our DFT code, r²SCAN single point with band energies (8 atoms, 5×5×5 k-mesh, bands at 4 k-points): 5 s on 4 vCPUs (Intel Xeon).", "Our DFT code, r²SCAN DFPT Γ-point phonons, permittivity and Born charges with their ground state (8 atoms, 5×5×5 k-mesh, further k-points of its own for the field's response): 18 s on 16 vCPUs (AMD EPYC).", "pydefect, finite-size charge corrections, 61 runs: 2 to 4 s each on 4 vCPUs, summing to 2.3 min.", "Its runs, timed or not, include those on the perfect crystal, and the semilocal search for the defect's structures."]}}